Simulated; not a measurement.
{"formula": "Hf2ZrSn", "space_group": "P4/mmm", "property": "Bader charges", "method": {"name": "r²SCAN, with Bader's analysis of the density", "program": "our DFT code", "known_error": "In our tests on over 100 crystals, our DFT code's and VASP's mean charges of an element differed by 0.01 e in the median, and by about 0.3 e at most, in perchlorates, where our DFT code's match a calculation with all the electrons."}, "notes": ["A Bader charge is not an oxidation state: in a salt it's usually smaller, and in an alloy it also counts how the atoms share the space.", "Our own script averages the atoms' charges, and gives any maximum of the density on a bond between two like atoms of a non-metal or metalloid to those atoms.", "Electrons between the atoms, as in an electride, count as an atom's unless the density has a maximum there.", "The values leave out spin–orbit coupling."], "structure": {"cell": {"a": 4.449, "c": 4.404}, "sites": [["Hf", "2e", 0, 0.5, 0.5], ["Zr", "1a", 0, 0, 0], ["Sn", "1c", 0.5, 0.5, 0]], "relaxed_in": "r²SCAN", "starting_structure": "a calculated one from the Alexandria database"}, "values": {"mean_charges_e": {"Hf": 0.47, "Zr": 0.65, "Sn": -1.59}, "mean_basin_volumes_Å3": {"Hf": 19.9, "Zr": 18.4, "Sn": 29.0}}, "ground_state": {"method": "r²SCAN", "program": "our DFT code", "energy_above_hull_meV_per_atom": 71, "magnetic_order": "none"}, "run_times": {"this_property": ["Our DFT code, r²SCAN single point with Bader charges (4 atoms, 2,420 k-points): 36 s on 4 vCPUs (Intel Xeon)."]}}